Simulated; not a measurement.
{"step": "(Cp)* → CHCHCHCHCH*", "abbreviations": {"Cp": "cyclopentadienyl, C5H5"}, "face": "RhAl(110)", "about": "Part of a network of reactions for the thermal atomic layer deposition of RhAl on itself. The slab was cut from the crystal at rev-vdW-DF2's lattice (a = 2.990 Å), and is 6.4 Å thick, with its lowest 50% of atoms held and Al and Rh outermost. In rev-vdW-DF2 it had the lowest surface energy of 8 endings of 5 low-index faces that aren't polar, each in its smallest cell, at chemical potentials midway between those of the film's equilibria with its two neighbouring solids. In rev-vdW-DF2's tests of this slab with Cl, CO and an adatom, a finer k-mesh than the energies' moved an energy of adsorption by up to 0.04 eV (2.3%), a wider cell (where the site was the same) by 0.009 eV (0.5%), and more held layers by 0.06 eV (3.7%), where the percentages are of those energies' mean size.", "method": "Plane-wave PAW DFT in our DFT code. rev-vdW-DF2 made the structures and vibrations, from starts that learned potentials proposed, and r²SCAN+rVV10, optB88-vdW and RPBE are single points on those structures. optB88-vdW is close kin to rev-vdW-DF2, so their agreement shows little, and RPBE has no dispersion, so it binds large fragments too weakly. A star marks what is adsorbed. Each fragment is alone in its cell on a clean face, where a film that grows is crowded and rough. Energies are electronic, with no zero-point energy unless they say so. The slab is Al32Rh32, with its lowest 32 atoms held, in a cell of 1.01 nm² by 22.5 Å, with a dipole correction. Its k-mesh is 2×2 shifted for structures and 3×3 for energies, which are extrapolated from a Gaussian smearing of 0.2 eV. Each energy had a search for lower electronic states. rev-vdW-DF2's also tested for a magnet, and the other methods have spin only where it found one. Wavenumbers are with the slab held still, so by the reduced mass the stretch of a bond to one of its atoms is too low, by up to about half where that atom is much the lighter. Reactants and products are each at their lowest found, and apart, from runs that aren't among those timed here. Atoms count as bonded within 1.22 times the sum of their covalent radii plus 0.1 Å, and hollows of different stacking aren't told apart.", "search": "The learned potential PET-MAD began 18 scans and 40 guesses with the bonds half made, and refined the lowest, which it also tried at 24 other places. Another learned potential climbed from 32 copies of the lowest tops. DFT tried 3 of the lowest paths, and a lower one may exist. Moves between sites and conformers are taken to be faster than the step. One calculator jumped between all these structures, which is the likely cause of any warning on its trajectory's energy.", "known_errors": ["Against 15 barriers of small molecules on Ru, Rh, Ir and NiAl, derived from measurements (three are those of functionals that match molecular beams, one of them RPBE), the mean absolute error was 0.41 eV (46% of the mean size) in rev-vdW-DF2, 0.50 (55%) in r²SCAN+rVV10, 0.35 (39%) in optB88-vdW and 0.16 (18%) in RPBE. On average rev-vdW-DF2 put the 7 from the gas 0.56 eV (77%) too low, the 5 splittings on the surface 0.29 eV (31%) too low and the 3 recombinations 0.28 eV (22%) too high. In rev-vdW-DF2, 29 differences between them of over 0.2 eV (0.87 on average) were 58% off, and 86% had the right sign. So rev-vdW-DF2 missed our pass mark (0.2 eV and 25%, with differences under 50% off and 85% right in sign). RPBE met it. Trends between faces are barely tested. No measured case had a halogen, a precursor or a large ligand, or was on Mo or a silicide.", "A random 162 steps were searched again on PET-MAD alone, about three times as hard and from another seed. In rev-vdW-DF2 its top was over 0.1 eV lower (about 14% of a typical barrier) in 24, and that much higher in 11. Only 10 of the lower ones were converged saddles that lead to the products, and those were at most 0.5 eV lower.", "As a test of the program alone, VASP made r²SCAN+rVV10 single points on the same structures for 1099 steps of smaller fragments without spin. Its barriers differed from our DFT code's by a mean 0.004 eV (0.6% of their mean size), and by at most 0.03."], "outcome": "The top is a saddle that was converged on DFT's forces, with a negative curvature along its mode. DFT relaxations from its two sides gave the structures before and after it. Those could stop at 0.05 eV/Å, so either may be a shelf and no true minimum.", "top_above_the_reactants_eV": {"rev-vdW-DF2": 1.66, "r²SCAN+rVV10": 1.71, "optB88-vdW": 1.7, "RPBE": 1.75, "range": "0.09 eV, 5% of their mean size (0.05 eV without RPBE)"}, "reaction_energy_eV": {"rev-vdW-DF2": 0.97, "r²SCAN+rVV10": 0.92, "optB88-vdW": 0.94, "RPBE": 1.18, "range": "0.26 eV, 26% of their mean size (0.05 eV without RPBE)", "signs": "agree"}, "rates": {"about": "By transition-state theory, at kT/h over the highest in free energy of the top and the two sides, with no tunnelling, diffusion or count of equivalent paths. Where two fragments meet, a constant is per site, and is to be multiplied by both coverages. The adsorbate's atoms vibrate harmonically on a rigid slab, with imaginary modes and those under 50 cm⁻¹ raised to that, which understates the entropy of what is loosely bound.", "°C": [200, 300, 400], "forward": {"rev-vdW-DF2_zero_point_change_to_the_top_eV": -0.1, "rev-vdW-DF2_prefactor_over_the_top_at_300_°C_per_s": "3.0e+12", "log10_rate_constant_per_s": {"rev-vdW-DF2": [-4.2, -1.2, 0.8], "r²SCAN+rVV10": [-4.8, -1.7, 0.5], "optB88-vdW": [-4.7, -1.6, 0.5], "RPBE": [-5.2, -2.1, 0.1], "range": [1.0, 0.9, 0.7], "range_without_RPBE": [0.6, 0.5, 0.3]}}, "backward": {"rev-vdW-DF2_zero_point_change_to_the_top_eV": -0.02, "rev-vdW-DF2_prefactor_over_the_top_at_300_°C_per_s": "2.1e+13", "log10_rate_constant_per_s": {"rev-vdW-DF2": [6.1, 7.4, 8.4], "r²SCAN+rVV10": [5.0, 6.5, 7.6], "optB88-vdW": [5.4, 6.8, 7.8], "RPBE": [7.4, 8.5, 9.2], "range": [2.4, 2.0, 1.6], "range_without_RPBE": [1.1, 0.9, 0.8]}}}, "in_rev-vdW-DF2": {"apart": {"(Cp)*": "C to 1 Rh (×3)", "CHCHCHCHCH*": "C to 1 Al and 1 Rh (×2); C to 1 Rh (×2); C to 1 Al and 2 Rh"}, "along_the_path": {"before": {"eV_against_the_top_on_the_structures_mesh": -1.68, "parting_C1–C9_Å": 1.43, "bonded": "C to 1 Rh (×3)"}, "top": {"eV_against_the_top_on_the_structures_mesh": 0.0, "parting_C1–C9_Å": 2.14, "bonded": "C to 1 Al and 1 Rh; C to 1 Al; C to 1 Rh; C to 1 Al and 2 Rh"}, "after": {"eV_against_the_top_on_the_structures_mesh": -0.41, "parting_C1–C9_Å": 2.79, "bonded": "C to 1 Al and 1 Rh; C to 1 Al; C to 1 Rh; C to 1 Al and 2 Rh"}}, "at_the_top": {"bonds_to_the_slab_Å": {"C1–Rh(s)": [2.13], "C1–Al(s)": [2.36], "C5–Al(s)": [2.27], "C7–Rh(s)": [2.27], "C9–Rh(s)": [2.08, 2.38], "C9–Al(s)": [2.48]}, "own_bonds_Å": {"C1–C3": 1.41, "C3–C5": 1.41, "C5–C7": 1.47, "C7–C9": 1.44}, "bader_charge_e": -1.03, "bader_charges_e": {"C1": -0.45, "C3": -0.05, "C5": -0.32, "C7": -0.1, "C9": -0.33}, "work_function_eV": {"clean": 5.05, "with_it": 4.33}, "d_band_centre_of_the_bonded_atoms_when_clean_eV": -1.61, "largest_move_of_a_slab_atom_Å": 0.18, "wavenumbers_cm-1": "431i 91 120 163 243 321 411 491 519 567 680 729 768 790 806 873 946 1020 1066 1082 1166 1187 1296 1352 1405 2930 3024 3027 3041 3097", "structure_Å": "C1 0.00 0.00 1.81; H2 0.21 0.94 2.33; C3 0.46 -1.20 2.39; H4 1.40 -1.24 2.95; C5 -0.32 -2.36 2.24; H6 -0.01 -3.32 2.66; C7 -1.73 -2.07 2.00; H8 -2.45 -2.61 2.63; C9 -2.01 -0.72 1.60; H10 -2.77 -0.18 2.19; Al(s) 1.59 0.04 0.07; Rh(s) -1.04 0.13 -0.04; Al(s) -0.03 -2.48 -0.01; Rh(s) -2.65 -2.27 -0.07; Al(s) -3.67 0.12 -0.04"}}, "run_times": ["a search for a fragment's poses with the learned potential PET-MAD (74 atoms): 446 s on 16 vCPUs (AMD EPYC).", "a search for a step's saddles with the learned potential PET-MAD (74 atoms): 511 s on 16 vCPUs (Intel Xeon).", "rev-vdW-DF2 search for a saddle and its ends in our DFT code, with the learned potential PET-MAD choosing the steps (74 atoms): 1,021 s on 16 vCPUs (Intel Xeon).", "rev-vdW-DF2 relaxation of a slab in our DFT code (64 atoms): 21 s on 16 vCPUs (AMD EPYC).", "rev-vdW-DF2 single point on a slab in our DFT code, with a search for lower electronic states, 3 runs (64 to 74 atoms): 12 to 141 s each on 16 vCPUs (AMD EPYC).", "r²SCAN+rVV10 single point on a slab in our DFT code, with a search for lower electronic states, 2 runs (64 to 74 atoms): 55 to 132 s each on 16 vCPUs (AMD EPYC, Intel Xeon).", "optB88-vdW single point on a slab in our DFT code, with a search for lower electronic states, 2 runs (64 to 74 atoms): 19 to 93 s each on 16 vCPUs (AMD EPYC, Intel Xeon).", "RPBE single point on a slab in our DFT code, with a search for lower electronic states, 2 runs (64 to 74 atoms): 16 to 33 s each on 16 vCPUs (AMD EPYC).", "searches for saddles and their ends with a learned potential, and not DFT (74 atoms): 22 s on one shared H100.", "rev-vdW-DF2 force constants of an adsorbate by finite differences in our DFT code, 2 runs (74 atoms): 233 to 798 s each on 16 vCPUs (AMD EPYC, Intel Xeon)."]}